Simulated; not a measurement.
{"formula": "Mo5Ge3", "space_group": "I4/mcm", "property": "Bader charges", "method": {"name": "r²SCAN, with Bader's analysis of the density", "program": "our DFT code", "known_error": "In our tests on over 100 crystals, our DFT code's and VASP's mean charges of an element differed by 0.01 e in the median, and by about 0.3 e at most, in perchlorates, where our DFT code's match a calculation with all the electrons."}, "notes": ["Sites are numbered by element in the order of the structure's list, and are given only where an element's atoms differ by 0.05 e or more.", "A Bader charge is not an oxidation state: in a salt it's usually smaller, and in an alloy it also counts how the atoms share the space.", "Our own script averages the atoms' charges, and gives any maximum of the density on a bond between two like atoms of a non-metal or metalloid to those atoms.", "Electrons between the atoms, as in an electride, count as an atom's unless the density has a maximum there."], "structure": {"cell": {"a": 9.848, "c": 4.957}, "sites": [["Mo", "4b", 0, 0.5, 0.25], ["Mo", "16k", 0.0775, 0.2299, 0], ["Ge", "4a", 0, 0, 0.25], ["Ge", "8h", 0.1679, 0.6679, 0]], "relaxed_in": "r²SCAN", "starting_structure": "a calculated one from the Materials Project"}, "values": {"mean_charges_e": {"Mo": 0.37, "Ge": -0.61}, "charges_of_unlike_sites_e": {"Mo1": 0.28, "Mo2": 0.39}, "mean_basin_volumes_Å3": {"Mo": 14.9, "Ge": 15.2}}, "ground_state": {"method": "r²SCAN", "program": "our DFT code", "energy_above_hull_meV_per_atom": 47, "magnetic_order": "none"}, "run_times": {"this_property": ["Our DFT code, r²SCAN single point with Bader charges (16 atoms, 360 k-points): 30 s on 4 vCPUs (AMD EPYC)."]}}